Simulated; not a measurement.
{"formula": "GdDyCCl2", "space_group": "P3m1", "property": "relaxed structure and formation energy", "method": {"name": "r²SCAN+rVV10", "program": "our DFT code", "known_error": "On layered crystals in our tests, it missed measured formation enthalpies by 0.08 eV per atom and volumes by 1.9% on average. Its competing phases and elements may have used any of our builds. Put on one zero, their energies agreed within 0.13 meV per atom in nine of ten, but about one magnetic run in fifty ended in another state."}, "notes": ["A learned potential took the relaxation's first steps, and DFT finished it. No distortion of lower symmetry was looked for, except any that an order of spins or orbitals brings, so the crystal may be unstable against one.", "The hull is built from a list of measured and predicted phases of these elements, in the same method. Most of those were relaxed by a learned potential and then loosely by DFT, which in a few left the potential's cell as it was.", "A label such as Cl1 counts that element's sites, in the structure's order.", "Our list of phases has no other structure of this formula, so none was compared.", "Dy is calculated as trivalent, with its 4f electrons held in the core, so their moment and levels are left out. Its PAW file is pslibrary's, regenerated with an added f projector that was set by agreement with VASP.", "r²SCAN+rVV10 can choose the wrong magnetic order, or give one to a crystal that really has none."], "caution": "Some of these results are doubtful; see the notes after them.", "structure": {"cell": {"a": 3.717, "c": 9.188}, "sites": [["Gd", "1a", 0, 0, 0], ["Dy", "1b", "1/3", "2/3", 0.2953], ["C", "1c", "2/3", "1/3", 0.1494], ["Cl", "1a", 0, 0, 0.482], ["Cl", "1b", "1/3", "2/3", 0.8076]], "relaxed_in": "r²SCAN+rVV10", "before_relaxation": {"source": "a calculated one from the Open Quantum Materials Database", "space_group": "P3m1", "cell": {"a": 3.737, "c": 9.71}, "sites": [["Gd", "1a", 0, 0, 0], ["Dy", "1b", "1/3", "2/3", 0.2805], ["C", "1c", "2/3", "1/3", 0.1421], ["Cl", "1a", 0, 0, 0.4594], ["Cl", "1b", "1/3", "2/3", 0.8178]]}}, "values": {"formation_energy_eV_per_atom": -1.821, "energy_above_hull_meV_per_atom": 9, "band_gap_eV": 0.82, "gap_is_direct": false, "least_direct_gap_eV": 0.85, "density_g_per_cm3": 6.08, "volume_Å3_per_atom": 21.98, "magnetic_order_without_the_4f_moments_of_Dy": "ferromagnetic", "kind_of_order_is_decided_in_this_method": false, "net_moment_without_the_4f_moments_of_Dy_μB_per_formula_unit": 7.0, "dimensions_of_bonding": 2, "is_polar": true, "nearest_neighbours_Å": {"Dy–C": 2.53, "Gd–C": 2.55, "Dy–Cl": 2.75, "Gd–Cl": 2.78}, "neighbours": {"Gd": "3 C at 2.55 Å and 3 Cl at 2.78 Å [GdC₃Cl₃ octahedron, angles 84 to 94°]", "Dy": "3 C at 2.53 Å and 3 Cl at 2.75 Å [DyC₃Cl₃ octahedron, angles 85 to 95°]", "C": "3 Dy at 2.53 Å and 3 Gd at 2.55 Å", "Cl1": "3 Dy at 2.75 Å", "Cl2": "3 Gd at 2.78 Å"}, "shortest_distances_of_other_pairs_Å": {"Gd–Dy": 3.46, "Gd–Gd": 3.72, "Dy–Dy": 3.72}, "lowest_mixture_of_other_formulas": [{"formula": "Dy2CCl2", "space_group": "R-3m", "share_of_atoms": 0.5, "formation_energy_eV_per_atom": -1.884, "structure_is_by_analogy": true}, {"formula": "Gd6C3Cl5", "space_group": "C2/m", "share_of_atoms": 0.28, "formation_energy_eV_per_atom": -1.663}, {"formula": "Gd4C2Cl5", "space_group": "Immm", "share_of_atoms": 0.22, "formation_energy_eV_per_atom": -1.919, "structure_is_by_analogy": true}], "energy_above_that_mixture_meV_per_atom": 9}, "notes_on_the_results": {"notes": ["Through its 3 C and 3 Cl, Gd shares edges with 6 Gd and 3 Dy, and corners with 3 Dy. Through its 3 C and 3 Cl, Dy shares edges with 3 Gd and 6 Dy, and corners with 3 Gd.", "The strongest bonds, judged by their lengths, form layers, and the shortest contact between those is Cl–Cl at 3.68 Å.", "The formation energy is relative to ferromagnetic hcp Gd, hcp Dy (taken without spin, though weak 5d moments would lower that metal by about 20 meV per atom in r²SCAN with 4f frozen), graphite and Cl₂ molecules.", "Holding 4f in the core leaves false steps in formation energy from one lanthanide to the next. The energy above the hull mostly cancels these steps. A frozen 4f shell overstates the lanthanides' contraction. In our r²SCAN tests against measured cells, insulators' volumes were typically 2% too large with Pr or Nd and 1 to 2% too small with Dy to Tm, against 0.5% too large with Y, La or Lu. Dy is really divalent in salts such as its diiodide, but is held trivalent here. So this crystal may really lie above a mixture that holds Dy²⁺.", "The magnetic order is undecided, since the lowest states are too close to rank with confidence.", "The gap depends on the order: in r²SCAN+rVV10 and on the same k-points, another state, with opposed spins and no net moment, has a gap that is 0.06 eV wider.", "The band gap is indirect, from L to M. Both edges of the gap belong to the majority spin. The least direct gap within one spin lies at M.", "At its size, the gap in r²SCAN+rVV10 is typically 20 to 40% too narrow, by our tests, and can be under half the real one."]}, "run_times": {"relaxation_and_ground_state": ["The learned potential PET-OMat, first guess at the structure, which DFT may not use (5 atoms): 8 s on 4 vCPUs (AMD EPYC).", "Our DFT code, r²SCAN+rVV10 single point, 5 runs (spin-polarised): from 13 s (5 atoms, 72 k-points) to 23 s (10 atoms, 128 k-points, light settings) on 4 vCPUs (Intel Xeon), summing to 85 s.", "Our DFT code, r²SCAN+rVV10 single point, 4 runs (spin-polarised, light settings): from 14 s (10 atoms, 128 k-points) to 38 s (20 atoms, 64 k-points) on 16 vCPUs (Intel Xeon), summing to 92 s.", "Our DFT code, r²SCAN+rVV10 relaxation, 6 runs (spin-polarised): from 10 s (10 atoms, 288 k-points, 2 steps) to 82 s (20 atoms, 144 k-points, 4 steps) on 16 vCPUs (Intel Xeon), summing to 2.6 min.", "Our DFT code, r²SCAN+rVV10 single point with band energies (5 atoms, 576 k-points, bands at 139 k-points, spin-polarised): 16 s on 16 vCPUs (Intel Xeon).", "Our DFT code, r²SCAN+rVV10 single point with band energies, 2 runs (5 atoms, 576 k-points, spin-polarised): 28 s (bands at 11 k-points) and 33 s (bands at 36 k-points) on 4 vCPUs (Intel Xeon).", "Together these used 81 vCPU-minutes."]}}